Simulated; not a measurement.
{"formula": "Sr2La2CoW2O12", "space_group": "R-3m", "property": "vacancy", "of": {"defect": "O vacancy", "charge": 0}, "method": {"name": "r²SCAN+U (U = 2.3 eV on Co and 3 eV on W) supercell, relaxed in a fixed cell", "program": "dft", "known_error": ""}, "notes": ["Only the neutral defect was calculated, though in a crystal with a gap a charged one may cost less.", "An element's sites are numbered in the order in which the structure lists them.", "The values leave out spin–orbit coupling.", "The remaining notes are on the crystal's structure and ground state.", "In our tests on oxides, the gap in r²SCAN with a U missed measured ones by 0.5 eV on average, and was about as often too wide as too narrow.", "r²SCAN+U can choose the wrong magnetic order, or give one to a crystal that really has none."], "caution": "The crystal's structure or ground state is in some doubt; see the notes after the results.", "values": {"formation_energy_with_its_atom_put_in_its_element_eV": null, "element_as": null, "change_of_net_moment_muB": null}, "structure": {"cell": {"a": 5.587, "c": 26.792}, "sites": [["Sr", "6c", 0, 0, 0.1356], ["La", "6c", 0, 0, 0.2923], ["Co", "3a", 0, 0, 0], ["W", "6c", 0, 0, 0.4222], ["O", "18h", 0.1558, 0.8442, 0.6261], ["O", "18h", 0.165, 0.835, 0.212]], "relaxed_in": "r²SCAN+U (U = 2.3 eV on Co and 3 eV on W)", "starting_structure": "a calculated one from the Open Quantum Materials Database"}, "ground_state": {"method": "r²SCAN+U", "program": "dft", "energy_above_hull_meV_per_atom": 37, "magnetic_order": "ferromagnetic", "kind_of_order_is_decided_in_this_method": false}, "notes_on_the_results": {"notes": ["Its energy isn't settled. The crystal itself has a lower form, into which the defect lets it relax. With the atom put back, the supercell of 76 atoms relaxes to 38 meV per atom under the crystal, or 2.88 eV in all. There O has moved furthest, by 0.37 Å, and to within 0.1 Å the space group is R-3. In a supercell of 76 atoms that repeats every 11.0 Å, the calculation gave 5.41 eV for the vacancy on O1, against O₂'s fitted energy. The vacancy is set against the supercell relaxed without it, which lies 2.88 eV under the undistorted crystal. A lone vacancy's energy in this crystal may be very different, so nothing here counts as a value. A learned potential (PET-OMat) finds the crystal itself ready to distort, as DFT does, so DFT started from the undistorted crystal. Other minima weren't looked for, and one may be lower.", "The remaining notes are on the crystal's structure and ground state.", "The magnetic order is undecided, since the lowest states are too close to rank with confidence."]}, "run_times": {"this_property": ["The learned potential PET-OMat, relaxations of a supercell with a vacancy (75 atoms, 2 defect positions): 80 s on 16 vCPUs (Intel Xeon).", "r²SCAN+U single point, 4 runs (spin-polarised): from 47 s (19 atoms, 64 k-points) to 12 min (76 atoms, 16 k-points) on 4 vCPUs, summing to 19 min.", "r²SCAN+U single point (75 atoms, 16 k-points, spin-polarised): 94 s on 16 vCPUs (AMD EPYC).", "r²SCAN+U relaxation in a fixed cell, 5 runs (9 k-points, spin-polarised): from 2.7 min (75 atoms, 11 steps) to 4.2 min (76 atoms, 6 steps) on 16 vCPUs, summing to 17 min.", "r²SCAN+U relaxation in a fixed cell, 3 runs (75 atoms, 9 k-points, spin-polarised): from 12 s (11 steps) to 16 s (12 steps) on one H100 GPU, summing to 40 s.", "r²SCAN+U single point (19 atoms, 36 k-points, spin-polarised): 11 s on 4 vCPUs (AMD EPYC).", "Together these used 6.5 vCPU-hours and 40 s of an H100.", "Its runs, timed or not, include those on the perfect crystal, but not any shared ones behind its element's energy."]}}